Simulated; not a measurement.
{"series": "on hydroxylated β-Ga₂O₃(010), with 5.8 terminal OH and 5.8 bridging OH per nm²: InL₃ binds at O–H and loses L as HL", "what_changes": "the ligand L", "about": "These values are gathered from the members' own records, and the series may have further members that aren't given here. A pair of members is compared in the methods that have both. The methods disagree on it if two put it in opposite orders, each by more than any stated margin, and it's otherwise too close to tell if one is within that margin. Signs are counted likewise. A percentage is null where the mean size is within the margin. Agreement between methods doesn't show that they're right.", "quantities": [{"quantity": "the barrier from the lowest earlier minimum on the surface to the saddle, in eV", "methods_and_checks": ["Plane-wave PAW DFT on slabs in the DFT code, with no zero-point terms. A learned potential proposed the structures, r²SCAN+rVV10 converged them, and any other method is a single point on those. This sort of step missed our check against measurements. Against 4 measured apparent activation energies, of silanes with silica's OH and of water with Al–CH₃, with zero-point terms added, r²SCAN+rVV10 was off by 0.27 eV on average (31% of their mean size), and too low in 2. On the same structures the error was 0.26 eV (30%) in HSE06-D3(BJ), 0.28 eV (33%) in rev-vdW-DF2, 0.48 eV (56%) in RPBE. Of 5 differences over 0.3 eV between those cases, r²SCAN+rVV10 had the right sign in 3, and was off by 0.45 eV (55%) on average. One reference was measured in supercritical CO₂, and one is our slope through two measured rates. No barrier of a metal precursor, or on a nitride, was checked. As a rough test of energies, one molecule's ligand exchanges in r²SCAN+rVV10 released this share of a whole cycle's measured heat, which includes the film's condensation: 72% for Al₂O₃. RPBE has no dispersion term, so can put a state that dispersion binds, as it does a large adsorbed molecule, far too high. The methods' agreement is therefore also counted without it."], "members": [{"member": "Cl (monomer)", "note": "The path rises with no saddle."}, {"member": "Et", "r²SCAN+rVV10": 0.51, "HSE06-D3(BJ)": 0.6, "rev-vdW-DF2": 0.53, "RPBE": 0.62, "ωB97M-V": 0.67}, {"member": "NMe₂ (monomer)", "note": "A path with no barrier was found. "}, {"member": "acac", "note": "Its own record lists a doubt.", "r²SCAN+rVV10": 0.65, "HSE06-D3(BJ)": 0.68, "rev-vdW-DF2": 0.55, "RPBE": 0.67, "ωB97M-V": 0.7}], "agreement": {"margin": 0.03, "all methods but RPBE": {"on_each_member's_sign": {"agree": 2, "disagree": 0}, "on_each_pair's_order": {"agree": 0, "disagree": 0, "too_close_to_tell": 1}}, "all methods": {"on_each_member's_sign": {"agree": 2, "disagree": 0}, "on_each_pair's_order": {"agree": 0, "disagree": 0, "too_close_to_tell": 1}}, "HSE06-D3(BJ) against r²SCAN+rVV10": {"on_each_member's_sign": {"agree": 2, "disagree": 0}, "on_each_pair's_order": {"agree": 1, "disagree": 0}, "mean_difference": 0.06, "mean_absolute_difference_as_percent_of_the_mean_size": 10.3, "mean_absolute_difference_in_changes_between_members_as_percent_of_their_mean_size": 42.9}, "rev-vdW-DF2 against r²SCAN+rVV10": {"on_each_member's_sign": {"agree": 2, "disagree": 0}, "on_each_pair's_order": {"agree": 0, "disagree": 0, "too_close_to_tell": 1}, "mean_difference": -0.04, "mean_absolute_difference_as_percent_of_the_mean_size": 10.3, "mean_absolute_difference_in_changes_between_members_as_percent_of_their_mean_size": 85.7}, "ωB97M-V against r²SCAN+rVV10": {"on_each_member's_sign": {"agree": 2, "disagree": 0}, "on_each_pair's_order": {"agree": 0, "disagree": 0, "too_close_to_tell": 1}, "mean_difference": 0.105, "mean_absolute_difference_as_percent_of_the_mean_size": 18.1, "mean_absolute_difference_in_changes_between_members_as_percent_of_their_mean_size": 78.6}, "RPBE against r²SCAN+rVV10": {"on_each_member's_sign": {"agree": 2, "disagree": 0}, "on_each_pair's_order": {"agree": 1, "disagree": 0}, "mean_difference": 0.065, "mean_absolute_difference_as_percent_of_the_mean_size": 11.2, "mean_absolute_difference_in_changes_between_members_as_percent_of_their_mean_size": 64.3}}}, {"quantity": "the largest rise on the whole way from the reactants to the products, any desorption included, in eV", "methods_and_checks": ["Plane-wave PAW DFT on slabs in the DFT code, with no zero-point terms. A learned potential proposed the structures, r²SCAN+rVV10 converged them, and any other method is a single point on those. This sort of step missed our check against measurements. Against 4 measured apparent activation energies, of silanes with silica's OH and of water with Al–CH₃, with zero-point terms added, r²SCAN+rVV10 was off by 0.27 eV on average (31% of their mean size), and too low in 2. On the same structures the error was 0.26 eV (30%) in HSE06-D3(BJ), 0.28 eV (33%) in rev-vdW-DF2, 0.48 eV (56%) in RPBE. Of 5 differences over 0.3 eV between those cases, r²SCAN+rVV10 had the right sign in 3, and was off by 0.45 eV (55%) on average. One reference was measured in supercritical CO₂, and one is our slope through two measured rates. No barrier of a metal precursor, or on a nitride, was checked. As a rough test of energies, one molecule's ligand exchanges in r²SCAN+rVV10 released this share of a whole cycle's measured heat, which includes the film's condensation: 72% for Al₂O₃. RPBE has no dispersion term, so can put a state that dispersion binds, as it does a large adsorbed molecule, far too high. The methods' agreement is therefore also counted without it."], "members": [{"member": "Cl (monomer)", "note": "No saddle was found. Its own record lists a doubt. Its largest rise ends at a product far above its lowest.", "r²SCAN+rVV10": 2.81, "HSE06-D3(BJ)": 2.68, "rev-vdW-DF2": 2.39, "RPBE": 1.35, "ωB97M-V": 2.73}, {"member": "Et", "r²SCAN+rVV10": 0.51, "HSE06-D3(BJ)": 0.6, "rev-vdW-DF2": 0.53, "RPBE": 1.07, "ωB97M-V": 0.67}, {"member": "NMe₂ (monomer)", "note": "A path with no barrier was found. The rise from the adsorbed complex is unknown."}, {"member": "acac", "note": "Its own record lists a doubt.", "r²SCAN+rVV10": 1.4, "HSE06-D3(BJ)": 1.19, "rev-vdW-DF2": 0.97, "RPBE": 2.09, "ωB97M-V": 1.55}], "agreement": {"margin": 0.03, "all methods but RPBE": {"on_each_member's_sign": {"agree": 3, "disagree": 0}, "on_each_pair's_order": {"agree": 3, "disagree": 0}}, "all methods": {"on_each_member's_sign": {"agree": 3, "disagree": 0}, "on_each_pair's_order": {"agree": 2, "disagree": 1}}, "HSE06-D3(BJ) against r²SCAN+rVV10": {"on_each_member's_sign": {"agree": 3, "disagree": 0}, "on_each_pair's_order": {"agree": 3, "disagree": 0}, "mean_difference": -0.0833, "mean_absolute_difference_as_percent_of_the_mean_size": 9.1, "mean_absolute_difference_in_changes_between_members_as_percent_of_their_mean_size": 13.0}, "rev-vdW-DF2 against r²SCAN+rVV10": {"on_each_member's_sign": {"agree": 3, "disagree": 0}, "on_each_pair's_order": {"agree": 3, "disagree": 0}, "mean_difference": -0.277, "mean_absolute_difference_as_percent_of_the_mean_size": 18.4, "mean_absolute_difference_in_changes_between_members_as_percent_of_their_mean_size": 19.6}, "ωB97M-V against r²SCAN+rVV10": {"on_each_member's_sign": {"agree": 3, "disagree": 0}, "on_each_pair's_order": {"agree": 3, "disagree": 0}, "mean_difference": 0.0767, "mean_absolute_difference_as_percent_of_the_mean_size": 8.3, "mean_absolute_difference_in_changes_between_members_as_percent_of_their_mean_size": 10.4}, "RPBE against r²SCAN+rVV10": {"on_each_member's_sign": {"agree": 3, "disagree": 0}, "on_each_pair's_order": {"agree": 2, "disagree": 1}, "mean_difference": -0.07, "mean_absolute_difference_as_percent_of_the_mean_size": 57.4, "mean_absolute_difference_in_changes_between_members_as_percent_of_their_mean_size": 93.5}}}, {"quantity": "the saddle's energy from the gas, in eV", "methods_and_checks": ["Plane-wave PAW DFT on slabs in the DFT code, with no zero-point terms. A learned potential proposed the structures, r²SCAN+rVV10 converged them, and any other method is a single point on those. This sort of step missed our check against measurements. Against 4 measured apparent activation energies, of silanes with silica's OH and of water with Al–CH₃, with zero-point terms added, r²SCAN+rVV10 was off by 0.27 eV on average (31% of their mean size), and too low in 2. On the same structures the error was 0.26 eV (30%) in HSE06-D3(BJ), 0.28 eV (33%) in rev-vdW-DF2, 0.48 eV (56%) in RPBE. Of 5 differences over 0.3 eV between those cases, r²SCAN+rVV10 had the right sign in 3, and was off by 0.45 eV (55%) on average. One reference was measured in supercritical CO₂, and one is our slope through two measured rates. No barrier of a metal precursor, or on a nitride, was checked. As a rough test of energies, one molecule's ligand exchanges in r²SCAN+rVV10 released this share of a whole cycle's measured heat, which includes the film's condensation: 72% for Al₂O₃. RPBE has no dispersion term, so can put a state that dispersion binds, as it does a large adsorbed molecule, far too high. The methods' agreement is therefore also counted without it."], "members": [{"member": "Cl (monomer)", "note": "The path rises with no saddle."}, {"member": "Et", "r²SCAN+rVV10": -0.82, "HSE06-D3(BJ)": -0.68, "rev-vdW-DF2": -0.52, "RPBE": 1.07, "ωB97M-V": -0.67}, {"member": "NMe₂ (monomer)", "note": "A path with no barrier was found. "}, {"member": "acac", "note": "Its own record lists a doubt. Its saddle is very loose, or another motion's.", "r²SCAN+rVV10": -1.41, "HSE06-D3(BJ)": -1.29, "rev-vdW-DF2": -0.94, "RPBE": 2.09, "ωB97M-V": -1.52}], "agreement": {"margin": 0.03, "all methods but RPBE": {"on_each_member's_sign": {"agree": 2, "disagree": 0}, "on_each_pair's_order": {"agree": 1, "disagree": 0}}, "all methods": {"on_each_member's_sign": {"agree": 0, "disagree": 2}, "on_each_pair's_order": {"agree": 0, "disagree": 1}}, "HSE06-D3(BJ) against r²SCAN+rVV10": {"on_each_member's_sign": {"agree": 2, "disagree": 0}, "on_each_pair's_order": {"agree": 1, "disagree": 0}, "mean_difference": 0.13, "mean_absolute_difference_as_percent_of_the_mean_size": 11.7, "mean_absolute_difference_in_changes_between_members_as_percent_of_their_mean_size": 3.4}, "rev-vdW-DF2 against r²SCAN+rVV10": {"on_each_member's_sign": {"agree": 2, "disagree": 0}, "on_each_pair's_order": {"agree": 1, "disagree": 0}, "mean_difference": 0.385, "mean_absolute_difference_as_percent_of_the_mean_size": 34.5, "mean_absolute_difference_in_changes_between_members_as_percent_of_their_mean_size": 28.8}, "ωB97M-V against r²SCAN+rVV10": {"on_each_member's_sign": {"agree": 2, "disagree": 0}, "on_each_pair's_order": {"agree": 1, "disagree": 0}, "mean_difference": 0.02, "mean_absolute_difference_as_percent_of_the_mean_size": 11.7, "mean_absolute_difference_in_changes_between_members_as_percent_of_their_mean_size": 44.1}, "RPBE against r²SCAN+rVV10": {"on_each_member's_sign": {"agree": 0, "disagree": 2}, "on_each_pair's_order": {"agree": 0, "disagree": 1}, "mean_difference": 2.7, "mean_absolute_difference_as_percent_of_the_mean_size": 241.7, "mean_absolute_difference_in_changes_between_members_as_percent_of_their_mean_size": 272.9}}}, {"quantity": "the adsorption energy, in eV", "methods_and_checks": ["Plane-wave PAW DFT on slabs in the DFT code, with no zero-point terms. A learned potential proposed the structures, r²SCAN+rVV10 converged them, and any other method is a single point on those. This sort of step missed our check against measurements. Against 4 measured apparent activation energies, of silanes with silica's OH and of water with Al–CH₃, with zero-point terms added, r²SCAN+rVV10 was off by 0.27 eV on average (31% of their mean size), and too low in 2. On the same structures the error was 0.26 eV (30%) in HSE06-D3(BJ), 0.28 eV (33%) in rev-vdW-DF2, 0.48 eV (56%) in RPBE. Of 5 differences over 0.3 eV between those cases, r²SCAN+rVV10 had the right sign in 3, and was off by 0.45 eV (55%) on average. One reference was measured in supercritical CO₂, and one is our slope through two measured rates. No barrier of a metal precursor, or on a nitride, was checked. As a rough test of energies, one molecule's ligand exchanges in r²SCAN+rVV10 released this share of a whole cycle's measured heat, which includes the film's condensation: 72% for Al₂O₃. RPBE has no dispersion term, so can put a state that dispersion binds, as it does a large adsorbed molecule, far too high. The methods' agreement is therefore also counted without it."], "members": [{"member": "Cl (monomer)", "note": "Its own record lists a doubt. Its largest rise ends at a product far above its lowest.", "r²SCAN+rVV10": -2.73, "HSE06-D3(BJ)": -2.6, "rev-vdW-DF2": -2.17, "RPBE": -0.62, "ωB97M-V": -2.65}, {"member": "Et", "r²SCAN+rVV10": -1.34, "HSE06-D3(BJ)": -1.28, "rev-vdW-DF2": -1.05, "RPBE": 0.46, "ωB97M-V": -1.34}, {"member": "NMe₂ (monomer)", "note": "Its own record lists a doubt. In its adsorbed state a bond of the surface's own has already changed. Its largest rise ends at a product far above its lowest.", "r²SCAN+rVV10": -2.7, "HSE06-D3(BJ)": -2.45, "rev-vdW-DF2": -2.12, "RPBE": 0.46}, {"member": "acac", "note": "Its own record lists a doubt.", "r²SCAN+rVV10": -2.37, "HSE06-D3(BJ)": -2.14, "rev-vdW-DF2": -1.73, "RPBE": 1.41, "ωB97M-V": -2.48}], "agreement": {"margin": 0.03, "all methods but RPBE": {"on_each_member's_sign": {"agree": 4, "disagree": 0}, "on_each_pair's_order": {"agree": 5, "disagree": 0, "too_close_to_tell": 1}}, "all methods": {"on_each_member's_sign": {"agree": 1, "disagree": 3}, "on_each_pair's_order": {"agree": 3, "disagree": 1, "too_close_to_tell": 2}}, "HSE06-D3(BJ) against r²SCAN+rVV10": {"on_each_member's_sign": {"agree": 4, "disagree": 0}, "on_each_pair's_order": {"agree": 5, "disagree": 0, "too_close_to_tell": 1}, "mean_difference": 0.167, "mean_absolute_difference_as_percent_of_the_mean_size": 7.3, "mean_absolute_difference_in_changes_between_members_as_percent_of_their_mean_size": 14.9}, "rev-vdW-DF2 against r²SCAN+rVV10": {"on_each_member's_sign": {"agree": 4, "disagree": 0}, "on_each_pair's_order": {"agree": 5, "disagree": 0, "too_close_to_tell": 1}, "mean_difference": 0.518, "mean_absolute_difference_as_percent_of_the_mean_size": 22.6, "mean_absolute_difference_in_changes_between_members_as_percent_of_their_mean_size": 23.8}, "ωB97M-V against r²SCAN+rVV10": {"on_each_member's_sign": {"agree": 3, "disagree": 0}, "on_each_pair's_order": {"agree": 3, "disagree": 0}, "mean_difference": -0.01, "mean_absolute_difference_as_percent_of_the_mean_size": 3.0, "mean_absolute_difference_in_changes_between_members_as_percent_of_their_mean_size": 13.7}, "RPBE against r²SCAN+rVV10": {"on_each_member's_sign": {"agree": 1, "disagree": 3}, "on_each_pair's_order": {"agree": 3, "disagree": 1, "too_close_to_tell": 2}, "mean_difference": 2.71, "mean_absolute_difference_as_percent_of_the_mean_size": 118.7, "mean_absolute_difference_in_changes_between_members_as_percent_of_their_mean_size": 155.3}}}, {"quantity": "the reaction energy, in eV", "methods_and_checks": ["Plane-wave PAW DFT on slabs in the DFT code, with no zero-point terms. A learned potential proposed the structures, r²SCAN+rVV10 converged them, and any other method is a single point on those. This sort of step missed our check against measurements. Against 4 measured apparent activation energies, of silanes with silica's OH and of water with Al–CH₃, with zero-point terms added, r²SCAN+rVV10 was off by 0.27 eV on average (31% of their mean size), and too low in 2. On the same structures the error was 0.26 eV (30%) in HSE06-D3(BJ), 0.28 eV (33%) in rev-vdW-DF2, 0.48 eV (56%) in RPBE. Of 5 differences over 0.3 eV between those cases, r²SCAN+rVV10 had the right sign in 3, and was off by 0.45 eV (55%) on average. One reference was measured in supercritical CO₂, and one is our slope through two measured rates. No barrier of a metal precursor, or on a nitride, was checked. As a rough test of energies, one molecule's ligand exchanges in r²SCAN+rVV10 released this share of a whole cycle's measured heat, which includes the film's condensation: 72% for Al₂O₃. RPBE has no dispersion term, so can put a state that dispersion binds, as it does a large adsorbed molecule, far too high. The methods' agreement is therefore also counted without it."], "members": [{"member": "Cl (monomer)", "note": "Its own record lists a doubt. Its largest rise ends at a product far above its lowest.", "r²SCAN+rVV10": -1.61, "HSE06-D3(BJ)": -1.56, "rev-vdW-DF2": -1.2, "RPBE": -0.43, "ωB97M-V": -1.59}, {"member": "Et", "r²SCAN+rVV10": -2.62, "HSE06-D3(BJ)": -2.49, "rev-vdW-DF2": -2.24, "RPBE": -1.19, "ωB97M-V": -2.56}, {"member": "NMe₂ (monomer)", "note": "Its own record lists a doubt. Its largest rise ends at a product far above its lowest.", "r²SCAN+rVV10": -2.84, "HSE06-D3(BJ)": -2.7, "rev-vdW-DF2": -2.31, "RPBE": -1.09}, {"member": "acac", "note": "Its own record lists a doubt.", "r²SCAN+rVV10": -1.33, "HSE06-D3(BJ)": -1.34, "rev-vdW-DF2": -0.98, "RPBE": 0.73, "ωB97M-V": -1.42}], "agreement": {"margin": 0.03, "all methods but RPBE": {"on_each_member's_sign": {"agree": 4, "disagree": 0}, "on_each_pair's_order": {"agree": 6, "disagree": 0}}, "all methods": {"on_each_member's_sign": {"agree": 3, "disagree": 1}, "on_each_pair's_order": {"agree": 5, "disagree": 1}}, "HSE06-D3(BJ) against r²SCAN+rVV10": {"on_each_member's_sign": {"agree": 4, "disagree": 0}, "on_each_pair's_order": {"agree": 6, "disagree": 0}, "mean_difference": 0.0775, "mean_absolute_difference_as_percent_of_the_mean_size": 3.9, "mean_absolute_difference_in_changes_between_members_as_percent_of_their_mean_size": 9.6}, "rev-vdW-DF2 against r²SCAN+rVV10": {"on_each_member's_sign": {"agree": 4, "disagree": 0}, "on_each_pair's_order": {"agree": 6, "disagree": 0}, "mean_difference": 0.417, "mean_absolute_difference_as_percent_of_the_mean_size": 19.9, "mean_absolute_difference_in_changes_between_members_as_percent_of_their_mean_size": 10.3}, "ωB97M-V against r²SCAN+rVV10": {"on_each_member's_sign": {"agree": 3, "disagree": 0}, "on_each_pair's_order": {"agree": 3, "disagree": 0}, "mean_difference": -0.00333, "mean_absolute_difference_as_percent_of_the_mean_size": 3.1, "mean_absolute_difference_in_changes_between_members_as_percent_of_their_mean_size": 11.6}, "RPBE against r²SCAN+rVV10": {"on_each_member's_sign": {"agree": 3, "disagree": 1}, "on_each_pair's_order": {"agree": 5, "disagree": 1}, "mean_difference": 1.6, "mean_absolute_difference_as_percent_of_the_mean_size": 76.4, "mean_absolute_difference_in_changes_between_members_as_percent_of_their_mean_size": 53.4}}}]}